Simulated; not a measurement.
{"film": "hydrogenated amorphous silicon, with 10% H", "guest": "Cu", "charge": "+1", "method": "Plane-wave PAW DFT in our DFT code, at Γ, in fixed periodic cells with one added atom of the guest. Many starts were proposed by a learned potential, and r²SCAN found every structure here, with a cutoff of 330 eV, coarse grids and a held total spin. Energies are single points at those structures, with a free spin and the program's search for lower electronic states, in r²SCAN, r²SCAN+rVV10 and PBEsol at 570 eV, and in HSE06 and DD-PBE0 at 510 eV. (The cutoffs are smooth, and the program's warnings quote their upper ends, 10% higher.) Another method may prefer another site, spin or path than r²SCAN's. DD-PBE0 is PBE0 with 1/ε∞ of exact exchange, here 0.09. A full shell with a wide gap was tested for a magnetic state only in r²SCAN. There is no spin–orbit coupling, and no thermal or zero-point term. A cell's highest filled and lowest empty Kohn–Sham levels are given where they lie at the guest, shifted for its images, which can put them outside the gap.", "cells": "The film is modelled by 6 periodic cells, with no surface, which were chosen from 20 for a low energy, a wide gap and few dangling bonds. First learned NEP potentials quenched them from the melt at a median rate of about 20 K/ps and a chosen density, with springs against gas molecules, and the learned PET-MAD-S 1.6 annealed those. r²SCAN, in an earlier build of our DFT code, then aged each by keeping whichever of over 100 local disturbances lowered it, and r²SCAN+rVV10 relaxed it to zero stress. This record uses 3 of them.", "check_against_measurements": "This has only loose comparisons, with trap-limited diffusion in amorphous silicon without hydrogen. r²SCAN's barriers of Cu⁺, Ag⁺ and Li⁺ are 9%, 27% and 41% under those, and neutral Au's is 29% over. In the method's main check, which it missed, singly charged ions' barriers in SiO₂ and As₂Se₃ were about a quarter too low.", "known_errors": "Cells' barriers scatter by a median 21% of their mean. A missed chain leaves a barrier too high, and a missed site too low. Searched twice as hard from another seed, 11 barriers under 2.8 eV moved by a mean of 7% (37% at worst). Higher ones are usually too high: 11 moved by a mean of 12% (39% at worst), mostly downwards. The RPA, at r²SCAN's structures, differed from 113 full shells' barriers by a mean of 4%, and VASP's r²SCAN from 14 barriers by 1%. In cells four times as large, 9 barriers at charge +1 moved by a mean of 1.4%, and 3 other saddles weren't found again. Real films have rarer and deeper traps, and other defects, than a few small cells do.", "film_alone": {"atoms_in_a_cell": {"H": 12, "Si": 108}, "density_g_per_cm3": 2.16, "r²SCAN_permittivity_at_Γ_as_a_median_of_three_cells": {"static": 11.52, "optical": 11.04}, "gap_at_Γ_eV": {"r²SCAN": 1.27, "r²SCAN+rVV10": 1.26, "PBEsol": 1.04, "HSE06": 1.65, "DD-PBE0": 1.51}}, "definitions": "A cell's barrier is the highest top on the lowest chain of hops found that takes the guest from its lowest site to a site at least 10 Å away, and counts from the lowest site. The search, in r²SCAN, pulled the guest from the low sites in many directions, ran elastic bands between some of them, converged the saddles that mattered, and relaxed to both sides of each. The other methods were run only at the first site and r²SCAN's one or two highest tops, so they can miss their own highest. It's that atom's own barrier, with no field and no other defect. The charge is the whole cell's, and the barrier has no correction for its images. The film's strain energy is that of its atoms as they stand, with the guest taken away, over the untouched film. Its lasting change compares the last site with the first, each emptied and relaxed. Two of the film's atoms count as bonded up to 0.33 Å over their covalent radii's sum, unless both are Si, Ge, B or P and they share two or more N, O or C neighbours. A bond is listed as broken or made only if their distance also changes by over 0.5 Å, and a metal's contacts with metals, Si or Ge aren't listed.", "this_charge's_mean_energy_over_the_stablest_at_mid-gap_eV": {"r²SCAN": 0.0, "HSE06": 0.0}, "mean_barrier_eV": {"r²SCAN": 1.14, "r²SCAN+rVV10": 1.13, "PBEsol": 1.05, "HSE06": 1.13, "DD-PBE0": 1.12}, "methods_spread_percent_of_r²SCAN's": 8, "methods_agree_on_the_cells'_order": true, "rates": {"about": "log₁₀ of the rate a second of such a move, from each method's mean barrier, with an assumed prefactor of 10¹³ a second, no field, and the film and the charge unchanged. An error of 0.2 eV is 1.5 powers of ten at 400 °C.", "100 °C": {"r²SCAN": -2.4, "r²SCAN+rVV10": -2.3, "PBEsol": -1.2, "HSE06": -2.3, "DD-PBE0": -2.1, "r²SCAN's_slowest_and_fastest_cells": [-4.1, 0.5]}, "400 °C": {"r²SCAN": 4.5, "r²SCAN+rVV10": 4.5, "PBEsol": 5.1, "HSE06": 4.5, "DD-PBE0": 4.6, "r²SCAN's_slowest_and_fastest_cells": [3.5, 6.0]}}, "by_cell": {"cell 1": {"search": "81 pulls and 10 bands met 55 sites and 3 converged saddles, in 6,455 force calls, of which the last 4,249 gained little or nothing.", "barrier_eV": {"r²SCAN": 1.24, "r²SCAN+rVV10": 1.23, "PBEsol": 1.19, "HSE06": 1.1, "DD-PBE0": 1.15}, "r²SCAN": {"lowest_site": {"film's_bonds_changed": "none", "neighbours_Å": "Si 2.32, Si 2.33, Si 2.42, Si 2.44, Si 2.62, Si 2.79, Si 2.94", "cell's_moment_μB": 0, "film's_strain_energy_eV": 0.27, "atoms_within_3.6_Å_of_the_guest_xyz": "Si 1.42 -1.28 -1.31; Si -0.19 1.19 1.99; Si -0.74 -1.24 1.95; Si -1.13 -1.19 -1.81; Si -2.46 -0.88 0.12; Si -0.69 2.69 0.22; Si 0.36 2.28 -1.82; Si -0.80 0.67 -3.30"}, "highest_top": {"distance_from_the_lowest_site_Å": 9.5, "film's_bonds_changed_since_then": "none", "neighbours_Å": "H 1.73, H 2.20, Si 2.32, Si 2.44, Si 2.92, Si 2.94, Si 2.99", "cell's_moment_μB": 0, "film's_strain_energy_eV": 0.21, "atoms_within_3.6_Å_of_the_guest_xyz": "H -1.72 -0.13 -0.17; H -0.84 -0.64 1.93; Si 1.79 -1.35 -0.57; Si 2.05 0.31 1.29; Si -2.51 0.61 -1.31; Si 0.38 -1.44 -2.52; Si 1.80 2.33 0.09; Si -0.69 0.65 -2.84; Si 0.60 2.48 -2.07; Si -2.30 -0.56 2.33; H 0.86 3.12 0.95; H -2.68 0.88 2.23"}, "hops": [{"top_eV": 0.75, "top_is": "the highest point of a pull or a band, as no saddle converged", "neighbours_at_the_top_Å": "Si 2.29, Si 2.35, Si 2.35, Si 2.44, Si 2.83, Si 2.85", "next_site_eV": 0.52, "neighbours_there_Å": "Si 2.32, Si 2.37, Si 2.38, Si 2.42, Si 2.46, Si 2.83, Si 2.94", "guest_moves_Å": 3.6, "film's_largest_move_Å": 0.2}, {"top_eV": 1.12, "neighbours_at_the_top_Å": "Si 2.29, Si 2.37, Si 2.54, Si 2.59, Si 2.60, Si 2.66, Si 2.67, Si 2.77", "next_site_eV": 0.61, "neighbours_there_Å": "Si 2.27, Si 2.32, Si 2.34, Si 2.42, Si 2.53", "guest_moves_Å": 3.0, "film's_largest_move_Å": 0.4, "lesser_sites_passed": 1}, {"top_eV": 1.07, "top_is": "the highest point of a pull or a band, as no saddle converged", "neighbours_at_the_top_Å": "Si 2.25, Si 2.31, Si 2.41, Si 2.71, Si 2.73", "next_site_eV": 0.86, "neighbours_there_Å": "Si 2.29, Si 2.30, Si 2.37, Si 2.45, Si 2.48, Si 2.79", "guest_moves_Å": 2.5, "film's_largest_move_Å": 0.2}, {"top_eV": 1.24, "neighbours_at_the_top_Å": "H 1.73, H 2.20, Si 2.32, Si 2.44, Si 2.92, Si 2.94, Si 2.99", "next_site_eV": 1.09, "neighbours_there_Å": "H 1.66, H 1.83, Si 2.35, Si 2.39", "guest_moves_Å": 2.4, "film's_largest_move_Å": 0.3}], "film's_bonds_changed_at_the_end": "none", "lasting_change_in_the_film_eV": 0.0}}, "cell 2": {"search": "88 pulls and 12 bands met 63 sites and 2 converged saddles, in 6,919 force calls, of which the last 3,959 gained little or nothing.", "barrier_eV": {"r²SCAN": 0.93, "r²SCAN+rVV10": 0.92, "PBEsol": 0.82, "HSE06": 0.96, "DD-PBE0": 0.93}, "r²SCAN": {"lowest_site": {"film's_bonds_changed": "none", "neighbours_Å": "Si 2.36, Si 2.39, Si 2.39, Si 2.44, Si 2.49", "cell's_moment_μB": 0, "film's_strain_energy_eV": 0.41, "atoms_within_3.6_Å_of_the_guest_xyz": "Si -0.39 -0.51 -2.27; Si 1.04 -1.26 1.74; Si -0.57 0.96 2.11; Si -2.11 0.85 -0.88; Si 1.86 -0.82 -1.44; Si -2.74 0.39 1.41; Si -0.27 3.08 1.23; Si 2.98 1.23 -0.97; Si 2.44 -2.40 0.20"}, "highest_top": {"distance_from_the_lowest_site_Å": 3.2, "film's_bonds_changed_since_then": "none", "neighbours_Å": "Si 2.31, Si 2.37, Si 2.39, Si 2.40, Si 2.43, Si 2.48, Si 2.79, Si 2.93, Si 3.02", "cell's_moment_μB": 0, "film's_strain_energy_eV": 0.37, "atoms_within_3.6_Å_of_the_guest_xyz": "Si -0.68 0.79 2.06; Si 1.65 -1.54 -0.74; Si -0.80 -2.10 -0.81; Si 0.15 2.36 0.37; Si -2.10 -0.86 0.86; Si -0.08 1.53 -1.95; Si -1.29 -0.49 -2.43; Si 2.82 -0.09 0.78; Si 1.91 0.32 -2.32; Si 2.37 2.22 1.07; H 1.45 -1.26 2.89; Si 0.98 0.04 3.45"}, "hops": [{"top_eV": 0.93, "neighbours_at_the_top_Å": "Si 2.31, Si 2.37, Si 2.39, Si 2.40, Si 2.43, Si 2.48, Si 2.79, Si 2.93, Si 3.02", "next_site_eV": 0.18, "neighbours_there_Å": "H 1.90, Si 2.36, Si 2.37, Si 2.48, Si 2.52, Si 2.70", "guest_moves_Å": 4.3, "film's_largest_move_Å": 0.2, "lesser_sites_passed": 1}, {"top_eV": 0.49, "top_is": "the highest point of a pull or a band, as no saddle converged", "neighbours_at_the_top_Å": "H 1.68, Si 2.35, Si 2.40, Si 2.44", "next_site_eV": 0.3, "neighbours_there_Å": "H 1.63, H 1.68, Si 2.24, Si 2.43, Si 2.49", "guest_moves_Å": 2.0, "film's_largest_move_Å": 0.4}, {"top_eV": 0.66, "top_is": "the highest point of a pull or a band, as no saddle converged", "neighbours_at_the_top_Å": "H 1.68, Si 2.31, Si 2.37, Si 2.58", "next_site_eV": 0.28, "neighbours_there_Å": "H 1.92, Si 2.37, Si 2.39, Si 2.48, Si 2.75", "guest_moves_Å": 4.3, "film's_largest_move_Å": 0.3, "lesser_sites_passed": 2}, {"top_eV": 0.9, "top_is": "the highest point of a pull or a band, as no saddle converged", "neighbours_at_the_top_Å": "H 1.65, Si 2.29, Si 2.31, Si 2.60", "next_site_eV": 0.5, "neighbours_there_Å": "H 1.63, H 1.63, Si 2.37, Si 2.40, Si 2.68, Si 2.92", "guest_moves_Å": 2.3, "film's_largest_move_Å": 0.3}, {"top_eV": 0.84, "top_is": "a site with next to no barrier beside it", "neighbours_at_the_top_Å": "H 1.71, H 1.72, H 1.93, Si 2.73", "next_site_eV": 0.84, "neighbours_there_Å": "H 1.71, H 1.72, H 1.93, Si 2.73", "guest_moves_Å": 1.3, "film's_largest_move_Å": 0.2}], "film's_bonds_changed_at_the_end": "none", "lasting_change_in_the_film_eV": 0.0}}, "cell 3": {"search": "124 pulls and 10 bands met 83 sites and 4 converged saddles, in 8,897 force calls, of which the last 4,270 gained little or nothing.", "barrier_eV": {"r²SCAN": 1.27, "r²SCAN+rVV10": 1.25, "PBEsol": 1.14, "HSE06": 1.34, "DD-PBE0": 1.27}, "r²SCAN": {"lowest_site": {"film's_bonds_changed": {"broken": {"Si–H": 1, "Si–Si": 4}, "made": {"Si–H": 1, "Si–Si": 4}}, "neighbours_Å": "Si 2.33, Si 2.39, Si 2.50, Si 2.53, Si 2.77, Si 2.83", "cell's_moment_μB": 0, "film's_strain_energy_eV": -0.78, "atoms_within_3.6_Å_of_the_guest_xyz": "Si -2.27 -0.44 -0.30; Si 0.84 2.19 0.44; Si 1.33 -0.86 -1.94; Si 0.72 1.51 -1.90; Si 1.48 -2.34 -0.12; Si 0.30 1.09 2.60; H 0.30 -2.90 0.62; H -0.27 3.16 0.63"}, "highest_top": {"distance_from_the_lowest_site_Å": 9.9, "film's_bonds_changed_since_then": "none", "neighbours_Å": "Si 2.24, Si 2.28, Si 2.30, Si 2.34, Si 2.58", "cell's_moment_μB": 0, "film's_strain_energy_eV": -0.21, "atoms_within_3.6_Å_of_the_guest_xyz": "Si -2.16 -0.15 0.56; Si 2.13 -0.32 -0.75; Si 1.40 1.41 1.16; Si -1.20 0.04 -2.01; Si -0.96 1.65 1.73; Si 1.06 -0.59 -2.88; Si 2.05 -2.39 0.46; Si -1.98 -1.91 2.07; Si -1.11 2.42 -2.20; Si -0.15 -1.13 3.32; Si 1.90 0.09 3.01"}, "hops": [{"top_eV": 1.14, "neighbours_at_the_top_Å": "Si 2.26, Si 2.32, Si 2.32, Si 2.49, Si 2.76", "next_site_eV": 0.78, "neighbours_there_Å": "Si 2.36, Si 2.37, Si 2.41, Si 2.45, Si 2.51, Si 2.58", "guest_moves_Å": 6.1, "film's_largest_move_Å": 0.3, "lesser_sites_passed": 1}, {"top_eV": 1.16, "neighbours_at_the_top_Å": "Si 2.34, Si 2.34, Si 2.35, Si 2.60, Si 2.70, Si 2.76", "next_site_eV": 0.86, "neighbours_there_Å": "Si 2.32, Si 2.37, Si 2.38, Si 2.45, Si 2.52, Si 2.60", "guest_moves_Å": 2.7, "film's_largest_move_Å": 0.3, "lesser_sites_passed": 1}, {"top_eV": 1.27, "neighbours_at_the_top_Å": "Si 2.24, Si 2.28, Si 2.30, Si 2.34, Si 2.58", "next_site_eV": 0.6, "neighbours_there_Å": "Si 2.32, Si 2.40, Si 2.44, Si 2.45, Si 2.51, Si 2.74", "guest_moves_Å": 3.7, "film's_largest_move_Å": 0.2, "lesser_sites_passed": 1}], "film's_bonds_changed_at_the_end": "none", "lasting_change_in_the_film_eV": 0.0}}}, "run_times": ["further relaxations at one charge, in r²SCAN at the searches' cutoff, in our DFT code, 3 runs (121 atoms): 118 to 131 s each on one H200.", "a stretch of the search for hops, in r²SCAN at the searches' cutoff, in our DFT code, 3 runs (121 atoms): 649 to 917 s each on one H200.", "bands that could complete a lower chain, in r²SCAN at the searches' cutoff, in our DFT code, 2 runs (121 atoms): 12 to 52 s each on one H100.", "single points in r²SCAN, with the search for lower states, in our DFT code, 9 runs (120 to 121 atoms): 98 to 478 s each on 8 vCPUs (AMD EPYC).", "single points in r²SCAN, then r²SCAN+rVV10, then PBEsol, with the search for lower states, in our DFT code, 9 runs (121 atoms): 142 to 207 s each on 8 vCPUs (AMD EPYC).", "single points in HSE06, then DD-PBE0, with the search for lower states, in our DFT code, 9 runs (121 atoms): 27 to 43 s each on one H200.", "relaxations of the film with the guest taken out, in r²SCAN at the searches' cutoff, in our DFT code, 3 runs (120 atoms): 1,215 to 1,598 s each on 4 vCPUs (AMD EPYC)."]}